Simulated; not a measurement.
{"property": "adsorption energy", "adsorbate": "HCl", "adsorbate_name": "hydrogen chloride", "adsorbate_formula": "HCl", "surface": "bare CoSi₂(111), ending in a Si–Co–Si trilayer", "series": ["Adsorption of the hydrides of Si, P, S and Cl on bare CoSi₂(111), ending in a Si–Co–Si trilayer, changing the element", "Adsorption of the hydrogen halides on bare CoSi₂(111), ending in a Si–Co–Si trilayer, changing the halogen", "Adsorption of chlorinating gases on bare CoSi₂(111), ending in a Si–Co–Si trilayer, changing the gas", "Adsorption of HCl on bare silicides and aluminides, changing the compound"], "definition": "The energy of the slab with one adsorbate, less those of the relaxed clean slab and the free adsorbate, so that a negative one means binding. It has no zero-point, thermal or spin–orbit term.", "method": "Plane-wave PAW DFT, with a dipole correction and Gaussian smearing of 0.2 eV, extrapolated to none. r²SCAN+rVV10 relaxed the slabs at a cutoff of 570 eV with a shifted 3×3 mesh. rev-vdW-DF2 and vdW-DF2 each relaxed the lowest structure and its references again, with no search of its own (so a looser form may be lower in it) and with the slab scaled to its own lattice, at 510 eV (570 for vdW-DF2). The free adsorbate is in a box, at Γ with 0.01 eV of smearing. The DFT code's cutoffs are the middle of a smooth edge, and its single points have its search for lower electronic states. The slab's runs have no spin.", "slab": "The slab was cut from the bulk crystal, with 3 Si–Co–Si trilayers. The lowest is held at the bulk's places. Its cell has 54 Si and 27 Co, and one adsorbate on one side, which is 0.91 per nm².", "search": "The learned potential PET-MAD with D3 and another learned potential proposed poses from 208 starts and 24 further moves. DFT took a few steps in 10 trials, and went on to relax 5. The search was for the whole molecule, and didn't look for its reactions, whose products may lie much lower. Starts were put in contact, so a barrier may lie between the gas and a structure here.", "known_errors": "This sort of face wasn't checked against measurements. On others r²SCAN+rVV10 mostly bound small adsorbates too strongly, with mean errors of 23% for atoms, radicals and CO on bare metals, 31% for other molecules there and 41% on bare conducting compounds. Against the RPA on its own structures, on Cu, Ru, Mo and TiN, r²SCAN+rVV10 bound molecules more strongly by 0.42 eV on average (44%, in 38 cases), and atoms and radicals by 0.45 eV (12%, in 17). rev-vdW-DF2 did so by 21% and 13%. In 70 random cases, two searches that were at least as thorough as this one differed by over 0.05 eV in five (by up to 1.2 eV, or about 50%), and in a sixth only one of them found a minimum with the molecule whole. So a lower structure is missed in a few per cent or more. In 25 cases, 1.3 to 2 times the area moved the energy by 0.02 eV on average (1%), and 0.19 at most. On ten metallic faces two more held layers moved CO's and O's energies by 0.06 eV on average (2%), and by 0.13 at most.", "adsorption_energy_eV": {"r²SCAN+rVV10": -0.21, "rev-vdW-DF2": -0.21, "vdW-DF2": -0.18}, "agreement": "The 3 functionals agree on the sign. They span 0.03 eV, or 14% of r²SCAN+rVV10's value.", "in_r²SCAN+rVV10": {"geometry": {"about": "A bond here is a distance within 0.4 Å of the sum of two covalent radii, or 0.3 Å with H.", "binding": "No atom of it is within bonding distance of the surface, and it has no ordinary hydrogen bond.", "pair_that_comes_nearest_to_a_bond_ang": {"adsorbate H to surface Co": 2.71}, "height_of_its_lowest_Cl_over_the_outermost_Si_ang": 3.36, "its_most_changed_bonds_free_and_adsorbed_ang": {"Cl–H": [[1.278, 1.297]]}, "largest_move_in_the_slab_but_for_H_ang": {"Co": 0.01}, "shortest_distance_to_its_periodic_images_ang": 11.26}, "parts_of_the_energy_eV": {"straining_the_slab": 0.0, "straining_the_adsorbate": 0.01, "joining_the_two_in_those_shapes": -0.22}, "rVV10's_term_within_the_whole_eV": -0.1, "bader_charges_e": {"net_on_the_adsorbate's_atoms": -0.07}, "dipole_of_the_free_adsorbate_debye": 1.12, "work_function_clean_and_covered_eV": [5.33, 5.73], "d_band_centre_of_the_clean_site_from_the_fermi_level_eV": {"Co": -1.28}, "vibrations": {"about": "Harmonic and unscaled. The slab is fixed. Modes against the surface are rough, and those under 100 cm⁻¹ aren't listed.", "free_per_cm": [2974], "adsorbed_per_cm": [2671, 251, 249], "change_of_zero_point_energy_on_adsorption_eV": 0.02}, "other_relaxed_structures": [{"binding": "Its Cl is bonded to 1 Co of the surface.", "closest_bonds": ["adsorbate Cl to surface Co, 2.56 Å"], "energy_from_the_same_zero_eV": 0.02}], "structure": {"about": "In Å, from the slab's nearest atom, with z along the outward normal.", "cell_ang": [[11.259, 0.0, 0.0], [-5.629, 9.75, 0.0], [0.0, 0.0, 25.0]], "adsorbate": ["Cl -0.04 -0.01 4.01", "H -0.02 -0.01 2.71"], "nearest_atoms_of_the_slab": ["Co 0.00 0.00 0.00", "Si -1.88 -1.08 0.65", "Si 0.00 2.17 0.65", "Si 1.88 -1.08 0.65", "Si -1.87 1.08 -0.80", "Si 0.00 -2.17 -0.80", "Si 1.88 1.08 -0.80", "Co -3.75 0.00 -0.01", "Co -1.88 -3.25 -0.01", "Co -1.88 3.25 -0.01"]}}, "as_the_other_functionals_relaxed_it": {"rev-vdW-DF2": {"lattice_longer_by_percent": 0.8, "distance_from_its_H_to_Co_ang": 2.69}, "vdW-DF2": {"lattice_longer_by_percent": 3.1, "distance_from_its_H_to_Co_ang": 2.98}}, "orbital_levels_from_the_vacuum_eV": {"about": "An empty level within 1.2 eV of the vacuum is left out.", "r²SCAN+rVV10": {"free_adsorbate": {"highest_filled": -8.34}}}, "runs_below": "They are those on the slab with its adsorbate, and any that ran out of memory. The references' had like inputs, and are left out with their warnings. The first steps were stopped after six on purpose, which the DFT code can call a failure.", "run_times": ["relaxations with a learned potential, and not DFT (83 atoms): 24 s on one shared H100.", "search for poses with the learned potential PET-MAD-S 1.6.0 and D3 (83 atoms): 798 s on 16 vCPUs (AMD EPYC).", "r²SCAN+rVV10 first steps from several poses in the DFT code, 3 runs (83 atoms): 731 to 1,227 s each on 8 vCPUs (AMD EPYC).", "r²SCAN+rVV10 relaxation, 3 runs (83 atoms): 388 to 405 s each on 8 vCPUs (AMD EPYC).", "r²SCAN+rVV10 forces at displaced structures, for vibrations, in the DFT code (83 atoms): 1,166 s on 8 vCPUs (AMD EPYC).", "r²SCAN+rVV10 single point, 2 runs (83 atoms): 249 to 375 s each on 8 vCPUs (AMD EPYC).", "rev-vdW-DF2 relaxation (83 atoms): 163 s on 8 vCPUs (AMD EPYC).", "rev-vdW-DF2 single point (83 atoms): 83 s on 8 vCPUs (AMD EPYC).", "vdW-DF2 relaxation (83 atoms): 277 s on 8 vCPUs (AMD EPYC).", "vdW-DF2 single point (83 atoms): 94 s on 8 vCPUs (AMD EPYC)."]}